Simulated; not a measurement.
{"formula": "V5Ru6Zn", "space_group": "Cmmm", "property": "Mössbauer parameters", "of": {"nucleus": "99Ru"}, "method": {"name": "r²SCAN", "program": "dft", "known_error": "In our tests its isomer shifts missed 11 measured ones by 0.06 mm/s on average, of a range of 1.9."}, "notes": ["The parameters are for atoms at rest. Velocities are for the γ ray of 89.4 keV. The coupling is eQVzz, for the excited level's tabulated quadrupole moment Q of +231 mb (Stone, IAEA, INDC(NDS)-0833, 2021). A site's number counts its element's sites in the structure's order.", "The hyperfine field rests on the calculated magnetic order, leaves out its orbital and dipolar parts, which can be as large, and isn't given as a value. In our tests on two oxides, with parallel spins, it was 0.9 and 2.9 times the measured one.", "The isomer shift is against Ru metal, from the density at the nucleus by a straight line that is fitted to the measured shifts of 11 sites. Four of those are complex ions, which we calculated in salts of our own choice. We haven't compared this nucleus's calculated couplings with measured ones.", "The gradients are those of the magnetic state, whose order, uneven filling of the orbitals or slight distortion can give a site a gradient or an asymmetry that the structure's symmetry forbids.", "Where the asymmetry is near 1, the signs and Vzz's axis say little.", "The remaining notes are on the crystal's structure and ground state.", "r²SCAN can give a metal moments that are too large, or that the real one lacks, and can choose the wrong order."], "values": {"sites": {"Ru1": {"isomer_shift_mm_per_s": -0.07, "quadrupole_coupling_mm_per_s": -0.12, "Vzz_1e21_V_per_m2": -1.49, "asymmetry": 0.85, "Vzz_axis": "along a", "contact_hyperfine_field_T": null}, "Ru2": {"isomer_shift_mm_per_s": 0.01, "quadrupole_coupling_mm_per_s": -0.05, "Vzz_1e21_V_per_m2": -0.63, "asymmetry": 0.24, "Vzz_axis": "at 27° to its shortest bond (to V)", "contact_hyperfine_field_T": null}}, "mean_isomer_shift_mm_per_s": -0.02}, "structure": {"cell": {"a": 4.21, "b": 12.673, "c": 5.989}, "sites": [["V", "2a", 0, 0, 0], ["V", "4i", 0, 0.3303, 0], ["V", "4j", 0, 0.3386, 0.5], ["Ru", "4l", 0, 0.5, 0.2466], ["Ru", "8n", 0, 0.1683, 0.2524], ["Zn", "2d", 0, 0, 0.5]], "relaxed_in": "r²SCAN", "starting_structure": "a guess, made by putting other elements into another crystal's structure, and relaxing or resizing it with learned potentials"}, "ground_state": {"method": "r²SCAN", "program": "dft", "energy_above_hull_meV_per_atom": 14, "magnetic_order": "ferromagnetic"}, "notes_on_the_results": {"notes": ["At Ru1 the calculation gives a contact hyperfine field of −1.5 T, counted as positive along the crystal's net spin moment.", "At Ru2 the calculation gives a contact hyperfine field of −2.2 T, counted as positive along the crystal's net spin moment.", "By Löwdin's projections, Ru1's d orbitals hold 7.45 electrons, and dxy + dx²−y² − (dxz + dyz)/2 − dz² is −0.08, with z along the axis of Vzz; Ru2's d orbitals hold 7.38 electrons, and dxy + dx²−y² − (dxz + dyz)/2 − dz² is −0.04, with z along the axis of Vzz. These counts move charge from anions to cations, so they compare only between sites with like neighbours, and to about 0.03 electron. A positive imbalance makes Vzz more positive, but uneven p orbitals, which aren't counted, often outweigh it."]}, "run_times": {"this_property": ["r²SCAN single point with electric field gradients, 2 runs (12 atoms, spin-polarised): 40 s (540 k-points) and 88 s (1,200 k-points) on 16 vCPUs (AMD EPYC).", "r²SCAN single point (12 atoms, 576 k-points, spin-polarised): 55 s on 16 vCPUs (AMD EPYC).", "Together these used 49 vCPU-minutes."]}}